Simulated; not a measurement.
{"material": "amorphous BLaO₃ on GaN", "family": "amorphous insulators on GaN and silicon carbide", "design": {"channel": "GaN", "host": "La", "guest": "B", "share": 0.5, "nitrogen": 0}, "what": "one periodic stack of amorphous BLaO₃ and GaN(0001), with two interfaces", "formula": "Ga120La23B23H18N120O78", "method": "Quenched from the melt with the learned potential PET-MAD, and partly relaxed in r²SCAN with the channel's inner planes held. The barriers use this stack's line-up, HSE06 edges for the channel, and dielectric-dependent PBE0 edges for the vibrating glass. The channel is two mirrored halves, whose backs are capped with hydrogen and face each other across a gap.", "check_against_measurements": {"summary": "Barriers for holes were compared with 18 photoemission values from three groups, mostly of simple oxides on GaN. A change of insulator within one group's values was 0.63 eV off, against 1.03 eV for predicting no change, but among the metal oxides alone it was hardly better than predicting no change. Barriers for electrons failed the same check (1.6 eV off, no better than no change), and oxynitrides, the interface's own dipole and the other properties are unchecked.", "properties": {"barrier for holes": {"bar": "missed, with an error in a change of 0.63 eV, where 0.5 was allowed and predicting no change gives 1.03", "least_change_taken_as_resolved": "0.65 eV"}}, "failed": {"barrier for electrons": "an error in a change of 1.63 eV, against a bar of 0.50 and 1.60 for predicting no change"}}, "known_limit": "Against 12 measured cases on GaN and SiC, ten of this method's conduction edges were within about 0.8 eV, as often high as low. MgO's was about 3 eV too low, and that of an oxide of Al and Ti 1.5 eV too high. So a change in the barrier for electrons between insulators was no better than predicting none.", "caveats": ["By our own rule, a cell is partly crystallised if its cations' strongest Bragg peak is over half a perfect crystal's. Glassy ones have 0.15 to 0.4 of it, and some lie between.", "The hybrid's gaps of these glasses can miss those of real films by about 2 eV either way. Silica's is 9.9 eV against a measured 8.9 (Afanas'ev and Stesmans, 2000), and MgO's barriers on GaN are 2.3 eV for holes and 0.1 for electrons, against a measured 1.2 and 2.8 (Supardan and colleagues, 2019)."], "against_photoemission": "This very pair wasn't compared. In the check's La₂O₃ on GaN, the barrier for holes is 0.97 eV below one group's measured value. This design may miss by another amount.", "quench_ps": 13.8, "partly_crystallised": false, "strongest_bragg_peak_of_the_cations": 0.161, "barriers_ev": {"electrons": 3.12, "holes": 0.498}, "r2scan_gap_at_one_k_point_ev": 1.642, "largest_force_left_ev_angstrom": 0.113, "structure_from_learned_potential": {"lattice_angstrom": [[9.567, 5.524, 0.0], [-9.567, 5.524, 0.0], [0.0, 0.0, 47.071]], "sites_fractional": [["Ga", 0.0003, 0.5058, 0.5957], ["Ga", 0.1872, 0.8437, 0.5952], ["Ga", 0.0044, 0.9987, 0.5956], ["Ga", 0.1655, 0.3366, 0.5897], ["Ga", 0.3262, 0.6639, 0.5971], ["Ga", 0.3365, 0.179, 0.5959], ["Ga", 0.5092, 0.4993, 0.5952], ["Ga", 0.6584, 0.8303, 0.5963], ["Ga", 0.479, 0.9881, 0.5945], ["Ga", 0.667, 0.326, 0.5942], ["Ga", 0.8393, 0.6772, 0.5957], ["Ga", 0.8258, 0.1602, 0.5969], ["N", 0.1659, 0.6681, 0.5814], ["N", 0.3323, 0.0166, 0.5797], ["N", 0.1649, 0.1695, 0.5825], ["N", 0.3381, 0.5005, 0.5834], ["N", 0.4923, 0.8278, 0.582], ["N", 0.5054, 0.3336, 0.5808], ["N", 0.6689, 0.6704, 0.5824], ["N", 0.8326, 0.9967, 0.5841], ["N", 0.6579, 0.1535, 0.5822], ["N", 0.8317, 0.5029, 0.5835], ["N", 0.0114, 0.8355, 0.5824], ["N", 0.9951, 0.333, 0.5835], ["Ga", 0.1669, 0.6673, 0.5404], ["Ga", 0.3332, 0.0021, 0.5395], ["Ga", 0.1668, 0.1653, 0.5401], ["Ga", 0.3359, 0.5022, 0.5405], ["Ga", 0.4991, 0.8326, 0.5407], ["Ga", 0.5003, 0.3326, 0.5401], ["Ga", 0.6671, 0.6674, 0.5408], ["Ga", 0.8329, 0.9993, 0.5415], ["Ga", 0.6649, 0.1643, 0.5407], ["Ga", 0.833, 0.501, 0.5411], ["Ga", 0.0021, 0.8332, 0.5408], ["Ga", 0.9978, 0.3332, 0.5404], ["N", 0.0, 0.5, 0.5273], ["N", 0.1667, 0.8333, 0.5273], ["N", 0.0, 0.0, 0.5273], ["N", 0.1667, 0.3333, 0.5273], ["N", 0.3333, 0.6667, 0.5273], ["N", 0.3333, 0.1667, 0.5273], ["N", 0.5, 0.5, 0.5273], ["N", 0.6667, 0.8333, 0.5273], ["N", 0.5, 0.0, 0.5273], ["N", 0.6667, 0.3333, 0.5273], ["N", 0.8333, 0.6667, 0.5273], ["N", 0.8333, 0.1667, 0.5273], ["Ga", 0.0, 0.5, 0.4857], ["Ga", 0.1667, 0.8333, 0.4857], ["Ga", 0.0, 0.0, 0.4857], ["Ga", 0.1667, 0.3333, 0.4857], ["Ga", 0.3333, 0.6667, 0.4857], ["Ga", 0.3333, 0.1667, 0.4857], ["Ga", 0.5, 0.5, 0.4857], ["Ga", 0.6667, 0.8333, 0.4857], ["Ga", 0.5, 0.0, 0.4857], ["Ga", 0.6667, 0.3333, 0.4857], ["Ga", 0.8333, 0.6667, 0.4857], ["Ga", 0.8333, 0.1667, 0.4857], ["N", 0.1667, 0.6667, 0.4721], ["N", 0.3333, 1.0, 0.4721], ["N", 0.1667, 0.1667, 0.4721], ["N", 0.3333, 0.5, 0.4721], ["N", 0.5, 0.8333, 0.4721], ["N", 0.5, 0.3333, 0.4721], ["N", 0.6667, 0.6667, 0.4721], ["N", 0.8333, 1.0, 0.4721], ["N", 0.6667, 0.1667, 0.4721], ["N", 0.8333, 0.5, 0.4721], ["N", 0.0, 0.8333, 0.4721], ["N", 1.0, 0.3333, 0.4721], ["Ga", 0.1667, 0.6667, 0.4305], ["Ga", 0.3333, 1.0, 0.4305], ["Ga", 0.1667, 0.1667, 0.4305], ["Ga", 0.3333, 0.5, 0.4305], ["Ga", 0.5, 0.8333, 0.4305], ["Ga", 0.5, 0.3333, 0.4305], ["Ga", 0.6667, 0.6667, 0.4305], ["Ga", 0.8333, 1.0, 0.4305], ["Ga", 0.6667, 0.1667, 0.4305], ["Ga", 0.8333, 0.5, 0.4305], ["Ga", 0.0, 0.8333, 0.4305], ["Ga", 1.0, 0.3333, 0.4305], ["N", 0.0, 0.5, 0.4169], ["N", 0.1667, 0.8333, 0.4169], ["N", 0.0, 0.0, 0.4169], ["N", 0.1667, 0.3333, 0.4169], ["N", 0.3333, 0.6667, 0.4169], ["N", 0.3333, 0.1667, 0.4169], ["N", 0.5, 0.5, 0.4169], ["N", 0.6667, 0.8333, 0.4169], ["N", 0.5, 0.0, 0.4169], ["N", 0.6667, 0.3333, 0.4169], ["N", 0.8333, 0.6667, 0.4169], ["N", 0.8333, 0.1667, 0.4169], ["Ga", 0.0, 0.5, 0.3754], ["Ga", 0.1667, 0.8333, 0.3754], ["Ga", 0.0, 0.0, 0.3754], ["Ga", 0.1667, 0.3333, 0.3754], ["Ga", 0.3333, 0.6667, 0.3754], ["Ga", 0.3333, 0.1667, 0.3754], ["Ga", 0.5, 0.5, 0.3754], ["Ga", 0.6667, 0.8333, 0.3754], ["Ga", 0.5, 0.0, 0.3754], ["Ga", 0.6667, 0.3333, 0.3754], ["Ga", 0.8333, 0.6667, 0.3754], ["Ga", 0.8333, 0.1667, 0.3754], ["N", 0.1667, 0.6667, 0.3618], ["N", 0.3333, 1.0, 0.3618], ["N", 0.1667, 0.1667, 0.3618], ["N", 0.3333, 0.5, 0.3618], ["N", 0.5, 0.8333, 0.3618], ["N", 0.5, 0.3333, 0.3618], ["N", 0.6667, 0.6667, 0.3618], ["N", 0.8333, 1.0, 0.3618], ["N", 0.6667, 0.1667, 0.3618], ["N", 0.8333, 0.5, 0.3618], ["N", 0.0, 0.8333, 0.3618], ["N", 1.0, 0.3333, 0.3618], ["H", 0.3333, 1.0, 0.3401], ["H", 0.1667, 0.1667, 0.3401], ["H", 0.3333, 0.5, 0.3401], ["H", 0.5, 0.8333, 0.3401], ["H", 0.6667, 0.6667, 0.3401], ["H", 0.6667, 0.1667, 0.3401], ["H", 0.8333, 0.5, 0.3401], ["H", 0.0, 0.8333, 0.3401], ["H", 1.0, 0.3333, 0.3401], ["Ga", 0.0012, 0.4979, 0.0022], ["Ga", 0.1554, 0.823, 0.9997], ["Ga", 0.0028, 0.0009, 0.9973], ["Ga", 0.164, 0.331, 1.0], ["Ga", 0.3258, 0.6636, 0.0038], ["Ga", 0.3349, 0.1657, 0.9989], ["Ga", 0.4875, 0.494, 0.0035], ["Ga", 0.6656, 0.8288, 0.001], ["Ga", 0.5004, 0.9996, 0.9996], ["Ga", 0.6703, 0.3381, 0.997], ["Ga", 0.8255, 0.6674, 0.0008], ["Ga", 0.826, 0.161, 0.9994], ["N", 0.1618, 0.6653, 0.0159], ["N", 0.3289, 0.9932, 0.0118], ["N", 0.1682, 0.1662, 0.0129], ["N", 0.3244, 0.4975, 0.0159], ["N", 0.4988, 0.8315, 0.0132], ["N", 0.5016, 0.3321, 0.0132], ["N", 0.6579, 0.6605, 0.0148], ["N", 0.8331, 0.9975, 0.0126], ["N", 0.6641, 0.1693, 0.0128], ["N", 0.8343, 0.5027, 0.0127], ["N", 0.9938, 0.8324, 0.0133], ["N", 0.9939, 0.3258, 0.013], ["Ga", 0.1658, 0.6671, 0.0565], ["Ga", 0.3326, 0.999, 0.0543], ["Ga", 0.167, 0.1663, 0.0545], ["Ga", 0.3318, 0.4992, 0.0566], ["Ga", 0.5005, 0.8337, 0.0553], ["Ga", 0.5006, 0.3322, 0.0549], ["Ga", 0.666, 0.6661, 0.056], ["Ga", 0.8344, 0.0001, 0.0546], ["Ga", 0.6667, 0.1678, 0.0546], ["Ga", 0.8329, 0.5001, 0.0548], ["Ga", 0.9994, 0.8338, 0.0549], ["Ga", 0.9994, 0.3318, 0.055], ["N", 0.0, 0.5, 0.0688], ["N", 0.1667, 0.8333, 0.0688], ["N", 0.0, 0.0, 0.0688], ["N", 0.1667, 0.3333, 0.0688], ["N", 0.3333, 0.6667, 0.0688], ["N", 0.3333, 0.1667, 0.0688], ["N", 0.5, 0.5, 0.0688], ["N", 0.6667, 0.8333, 0.0688], ["N", 0.5, 0.0, 0.0688], ["N", 0.6667, 0.3333, 0.0688], ["N", 0.8333, 0.6667, 0.0688], ["N", 0.8333, 0.1667, 0.0688], ["Ga", 0.0, 0.5, 0.1104], ["Ga", 0.1667, 0.8333, 0.1104], ["Ga", 0.0, 0.0, 0.1104], ["Ga", 0.1667, 0.3333, 0.1104], ["Ga", 0.3333, 0.6667, 0.1104], ["Ga", 0.3333, 0.1667, 0.1104], ["Ga", 0.5, 0.5, 0.1104], ["Ga", 0.6667, 0.8333, 0.1104], ["Ga", 0.5, 0.0, 0.1104], ["Ga", 0.6667, 0.3333, 0.1104], ["Ga", 0.8333, 0.6667, 0.1104], ["Ga", 0.8333, 0.1667, 0.1104], ["N", 0.1667, 0.6667, 0.124], ["N", 0.3333, 1.0, 0.124], ["N", 0.1667, 0.1667, 0.124], ["N", 0.3333, 0.5, 0.124], ["N", 0.5, 0.8333, 0.124], ["N", 0.5, 0.3333, 0.124], ["N", 0.6667, 0.6667, 0.124], ["N", 0.8333, 1.0, 0.124], ["N", 0.6667, 0.1667, 0.124], ["N", 0.8333, 0.5, 0.124], ["N", 0.0, 0.8333, 0.124], ["N", 1.0, 0.3333, 0.124], ["Ga", 0.1667, 0.6667, 0.1655], ["Ga", 0.3333, 1.0, 0.1655], ["Ga", 0.1667, 0.1667, 0.1655], ["Ga", 0.3333, 0.5, 0.1655], ["Ga", 0.5, 0.8333, 0.1655], ["Ga", 0.5, 0.3333, 0.1655], ["Ga", 0.6667, 0.6667, 0.1655], ["Ga", 0.8333, 1.0, 0.1655], ["Ga", 0.6667, 0.1667, 0.1655], ["Ga", 0.8333, 0.5, 0.1655], ["Ga", 0.0, 0.8333, 0.1655], ["Ga", 1.0, 0.3333, 0.1655], ["N", 0.0, 0.5, 0.1791], ["N", 0.1667, 0.8333, 0.1791], ["N", 0.0, 0.0, 0.1791], ["N", 0.1667, 0.3333, 0.1791], ["N", 0.3333, 0.6667, 0.1791], ["N", 0.3333, 0.1667, 0.1791], ["N", 0.5, 0.5, 0.1791], ["N", 0.6667, 0.8333, 0.1791], ["N", 0.5, 0.0, 0.1791], ["N", 0.6667, 0.3333, 0.1791], ["N", 0.8333, 0.6667, 0.1791], ["N", 0.8333, 0.1667, 0.1791], ["Ga", 0.0, 0.5, 0.2207], ["Ga", 0.1667, 0.8333, 0.2207], ["Ga", 0.0, 0.0, 0.2207], ["Ga", 0.1667, 0.3333, 0.2207], ["Ga", 0.3333, 0.6667, 0.2207], ["Ga", 0.3333, 0.1667, 0.2207], ["Ga", 0.5, 0.5, 0.2207], ["Ga", 0.6667, 0.8333, 0.2207], ["Ga", 0.5, 0.0, 0.2207], ["Ga", 0.6667, 0.3333, 0.2207], ["Ga", 0.8333, 0.6667, 0.2207], ["Ga", 0.8333, 0.1667, 0.2207], ["N", 0.1667, 0.6667, 0.2343], ["N", 0.3333, 1.0, 0.2343], ["N", 0.1667, 0.1667, 0.2343], ["N", 0.3333, 0.5, 0.2343], ["N", 0.5, 0.8333, 0.2343], ["N", 0.5, 0.3333, 0.2343], ["N", 0.6667, 0.6667, 0.2343], ["N", 0.8333, 1.0, 0.2343], ["N", 0.6667, 0.1667, 0.2343], ["N", 0.8333, 0.5, 0.2343], ["N", 0.0, 0.8333, 0.2343], ["N", 1.0, 0.3333, 0.2343], ["H", 0.3333, 1.0, 0.256], ["H", 0.1667, 0.1667, 0.256], ["H", 0.3333, 0.5, 0.256], ["H", 0.5, 0.8333, 0.256], ["H", 0.6667, 0.6667, 0.256], ["H", 0.6667, 0.1667, 0.256], ["H", 0.8333, 0.5, 0.256], ["H", 0.0, 0.8333, 0.256], ["H", 1.0, 0.3333, 0.256], ["O", 0.5992, 0.809, 0.6339], ["La", 0.3966, 0.0244, 0.7843], ["O", 0.3285, 0.503, 0.8572], ["B", 0.4591, 0.3441, 0.6466], ["O", 0.4738, 0.7872, 0.8783], ["O", 0.1695, 0.3913, 0.8015], ["La", 0.7498, 0.4914, 0.6659], ["B", 0.6628, 0.0441, 0.9476], ["O", 0.2804, 0.0268, 0.7375], ["B", 0.6661, 0.0188, 0.7512], ["La", 0.0602, 0.6018, 0.7224], ["O", 0.6631, 0.7983, 0.9613], ["B", 0.6882, 0.6984, 0.9485], ["B", 0.0676, 0.8251, 0.8137], ["O", 0.6945, 0.3733, 0.958], ["O", 0.1206, 0.169, 0.7718], ["O", 0.7921, 0.1265, 0.9602], ["B", 0.1629, 0.5906, 0.9505], ["La", 0.2691, 0.6152, 0.8196], ["La", 0.7469, 0.5597, 0.7723], ["O", 0.0594, 0.3712, 0.723], ["O", 0.4199, 0.6413, 0.766], ["O", 0.8522, 0.9849, 0.8177], ["B", 0.1005, 0.6979, 0.7798], ["O", 0.8314, 0.2237, 0.8181], ["B", 0.8075, 0.2658, 0.8875], ["O", 0.6633, 0.9943, 0.921], ["O", 0.6392, 0.7834, 0.8271], ["O", 0.5901, 0.8684, 0.7513], ["La", 0.9022, 0.0336, 0.9214], ["O", 0.6961, 0.3026, 0.6323], ["La", 0.3378, 0.3849, 0.7704], ["O", 0.3337, 0.4779, 0.9219], ["B", 0.4781, 0.7816, 0.77], ["O", 0.1161, 0.586, 0.7752], ["O", 0.6938, 0.6399, 0.6885], ["O", 0.4931, 0.3401, 0.674], ["O", 0.2973, 0.4155, 0.7181], ["O", 0.4318, 0.8359, 0.7898], ["O", 0.8446, 0.7259, 0.6345], ["O", 0.8108, 0.8944, 0.6611], ["O", 0.1302, 0.3004, 0.6817], ["O", 0.2173, 0.1341, 0.8589], ["O", 0.0258, 0.0101, 0.9586], ["O", 0.167, 0.7815, 0.8039], ["La", 0.0904, 0.1603, 0.8205], ["La", 0.3769, 0.8331, 0.6697], ["B", 0.8102, 0.695, 0.7061], ["O", 0.602, 0.0888, 0.7596], ["La", 0.4411, 0.1406, 0.8593], ["O", 0.0336, 0.5084, 0.9631], ["La", 0.9156, 0.5877, 0.9315], ["O", 0.2656, 0.6096, 0.6343], ["B", 0.1653, 0.3699, 0.7075], ["O", 0.0341, 0.0482, 0.7091], ["O", 0.3278, 0.0016, 0.6889], ["O", 0.5328, 0.9913, 0.9605], ["O", 0.8791, 0.4027, 0.8975], ["O", 0.7992, 0.8506, 0.8827], ["O", 0.4011, 0.2423, 0.81], ["O", 0.9748, 0.8303, 0.909], ["B", 0.4059, 0.8658, 0.8754], ["La", 0.2053, 0.9742, 0.933], ["O", 0.5543, 0.3879, 0.8485], ["O", 0.1228, 0.1893, 0.8993], ["La", 0.4622, 0.7651, 0.9279], ["O", 0.7536, 0.3787, 0.8049], ["O", 0.2976, 0.825, 0.7209], ["O", 0.2901, 0.6507, 0.9647], ["O", 0.8146, 0.1667, 0.6361], ["B", 0.8605, 0.7742, 0.8907], ["O", 0.8806, 0.1953, 0.8836], ["La", 0.9341, 0.3224, 0.7698], ["O", 0.1097, 0.9581, 0.806], ["La", 0.259, 0.1749, 0.6929], ["O", 0.8057, 0.6337, 0.8832], ["O", 0.6756, 0.2125, 0.8764], ["O", 0.1581, 0.625, 0.6753], ["La", 0.9981, 0.9473, 0.7551], ["O", 0.4113, 0.9149, 0.8483], ["O", 0.5355, 0.4907, 0.806], ["B", 0.2255, 0.1774, 0.8863], ["O", 0.8029, 0.0842, 0.742], ["O", 0.3369, 0.8892, 0.6239], ["O", 0.5537, 0.4811, 0.7452], ["O", 0.7803, 0.6625, 0.9612], ["O", 0.3598, 0.9084, 0.8982], ["La", 0.8695, 0.5113, 0.8495], ["O", 0.9506, 0.7239, 0.8257], ["B", 0.1416, 0.5801, 0.6479], ["La", 0.6914, 0.0097, 0.8485], ["La", 0.5424, 0.6523, 0.7216], ["O", 0.3449, 0.197, 0.9012], ["O", 0.4345, 0.4721, 0.965], ["O", 0.9169, 0.6729, 0.698], ["La", 0.5151, 0.3634, 0.9335], ["O", 0.0277, 0.7362, 0.7622], ["O", 0.0848, 0.5393, 0.8518], ["O", 0.3455, 0.2285, 0.6342], ["B", 0.7707, 0.2525, 0.6482], ["O", 0.601, 0.8536, 0.6831], ["O", 0.799, 0.7478, 0.7314], ["O", 0.3609, 0.1692, 0.9601], ["O", 0.0136, 0.5257, 0.6347], ["O", 0.1179, 0.7869, 0.9613], ["O", 0.164, 0.6107, 0.9219], ["B", 0.3099, 0.4367, 0.9496], ["O", 0.5441, 0.4681, 0.6321], ["O", 0.0143, 0.9744, 0.6342], ["O", 0.7845, 0.7887, 0.7871], ["O", 0.6247, 0.642, 0.9236], ["O", 0.7985, 0.2929, 0.6755], ["O", 0.5894, 0.1387, 0.8194], ["B", 0.4986, 0.3729, 0.8212], ["La", 0.1379, 0.4271, 0.8889], ["B", 0.667, 0.8451, 0.6594], ["O", 0.8583, 0.4471, 0.7464], ["B", 0.3023, 0.9506, 0.7169], ["O", 0.1813, 0.355, 0.9608], ["La", 0.8941, 0.1313, 0.6935], ["B", 0.8927, 0.8624, 0.6434], ["La", 0.5648, 0.6158, 0.8631], ["B", 0.7214, 0.2471, 0.8139], ["B", 0.7602, 0.8458, 0.8101]]}, "structure_after_r2scan": {"lattice_angstrom": [[9.567, 5.524, 0.0], [-9.567, 5.524, 0.0], [0.0, 0.0, 47.071]], "sites_fractional": [["Ga", 0.0026, 0.5054, 0.5965], ["Ga", 0.1888, 0.8434, 0.5956], ["Ga", 0.0051, 0.9979, 0.5958], ["Ga", 0.1682, 0.3365, 0.5907], ["Ga", 0.3282, 0.6641, 0.5976], ["Ga", 0.3383, 0.1788, 0.5961], ["Ga", 0.5107, 0.4989, 0.5959], ["Ga", 0.6607, 0.8311, 0.5967], ["Ga", 0.4806, 0.9874, 0.5948], ["Ga", 0.6693, 0.3258, 0.5947], ["Ga", 0.8402, 0.676, 0.5964], ["Ga", 0.8284, 0.16, 0.5969], ["N", 0.1676, 0.6678, 0.5815], ["N", 0.334, 0.0163, 0.5797], ["N", 0.1658, 0.1685, 0.5825], ["N", 0.3401, 0.5003, 0.5833], ["N", 0.4944, 0.8274, 0.582], ["N", 0.5079, 0.3339, 0.5809], ["N", 0.6706, 0.6703, 0.5826], ["N", 0.8342, 0.9965, 0.5836], ["N", 0.6597, 0.1531, 0.5823], ["N", 0.834, 0.5028, 0.5836], ["N", 0.0122, 0.8347, 0.5826], ["N", 0.9977, 0.3331, 0.5833], ["Ga", 0.167, 0.6673, 0.5408], ["Ga", 0.3334, 0.0021, 0.5397], ["Ga", 0.1668, 0.1654, 0.5405], ["Ga", 0.3361, 0.5021, 0.5409], ["Ga", 0.4993, 0.8325, 0.541], ["Ga", 0.5008, 0.3329, 0.5405], ["Ga", 0.6674, 0.6675, 0.5412], ["Ga", 0.8329, 0.9991, 0.5416], ["Ga", 0.6649, 0.1641, 0.541], ["Ga", 0.8334, 0.5011, 0.5415], ["Ga", 0.0021, 0.833, 0.5412], ["Ga", 0.9983, 0.3334, 0.5408], ["N", 0.0, 0.5, 0.5273], ["N", 0.1667, 0.8333, 0.5273], ["N", 0.0, 0.0, 0.5273], ["N", 0.1667, 0.3333, 0.5273], ["N", 0.3333, 0.6667, 0.5273], ["N", 0.3333, 0.1667, 0.5273], ["N", 0.5, 0.5, 0.5273], ["N", 0.6667, 0.8333, 0.5273], ["N", 0.5, 0.0, 0.5273], ["N", 0.6667, 0.3333, 0.5273], ["N", 0.8333, 0.6667, 0.5273], ["N", 0.8333, 0.1667, 0.5273], ["Ga", 0.0, 0.5, 0.4857], ["Ga", 0.1667, 0.8333, 0.4857], ["Ga", 0.0, 0.0, 0.4857], ["Ga", 0.1667, 0.3333, 0.4857], ["Ga", 0.3333, 0.6667, 0.4857], ["Ga", 0.3333, 0.1667, 0.4857], ["Ga", 0.5, 0.5, 0.4857], ["Ga", 0.6667, 0.8333, 0.4857], ["Ga", 0.5, 0.0, 0.4857], ["Ga", 0.6667, 0.3333, 0.4857], ["Ga", 0.8333, 0.6667, 0.4857], ["Ga", 0.8333, 0.1667, 0.4857], ["N", 0.1667, 0.6667, 0.4721], ["N", 0.3333, 1.0, 0.4721], ["N", 0.1667, 0.1667, 0.4721], ["N", 0.3333, 0.5, 0.4721], ["N", 0.5, 0.8333, 0.4721], ["N", 0.5, 0.3333, 0.4721], ["N", 0.6667, 0.6667, 0.4721], ["N", 0.8333, 1.0, 0.4721], ["N", 0.6667, 0.1667, 0.4721], ["N", 0.8333, 0.5, 0.4721], ["N", 0.0, 0.8333, 0.4721], ["N", 1.0, 0.3333, 0.4721], ["Ga", 0.1667, 0.6667, 0.4305], ["Ga", 0.3333, 1.0, 0.4305], ["Ga", 0.1667, 0.1667, 0.4305], ["Ga", 0.3333, 0.5, 0.4305], ["Ga", 0.5, 0.8333, 0.4305], ["Ga", 0.5, 0.3333, 0.4305], ["Ga", 0.6667, 0.6667, 0.4305], ["Ga", 0.8333, 1.0, 0.4305], ["Ga", 0.6667, 0.1667, 0.4305], ["Ga", 0.8333, 0.5, 0.4305], ["Ga", 0.0, 0.8333, 0.4305], ["Ga", 1.0, 0.3333, 0.4305], ["N", 0.0, 0.5, 0.4169], ["N", 0.1667, 0.8333, 0.4169], ["N", 0.0, 0.0, 0.4169], ["N", 0.1667, 0.3333, 0.4169], ["N", 0.3333, 0.6667, 0.4169], ["N", 0.3333, 0.1667, 0.4169], ["N", 0.5, 0.5, 0.4169], ["N", 0.6667, 0.8333, 0.4169], ["N", 0.5, 0.0, 0.4169], ["N", 0.6667, 0.3333, 0.4169], ["N", 0.8333, 0.6667, 0.4169], ["N", 0.8333, 0.1667, 0.4169], ["Ga", 0.0, 0.5, 0.3754], ["Ga", 0.1667, 0.8333, 0.3754], ["Ga", 0.0, 0.0, 0.3754], ["Ga", 0.1667, 0.3333, 0.3754], ["Ga", 0.3333, 0.6667, 0.3754], ["Ga", 0.3333, 0.1667, 0.3754], ["Ga", 0.5, 0.5, 0.3754], ["Ga", 0.6667, 0.8333, 0.3754], ["Ga", 0.5, 0.0, 0.3754], ["Ga", 0.6667, 0.3333, 0.3754], ["Ga", 0.8333, 0.6667, 0.3754], ["Ga", 0.8333, 0.1667, 0.3754], ["N", 0.1667, 0.6667, 0.3618], ["N", 0.3333, 1.0, 0.3618], ["N", 0.1667, 0.1667, 0.3618], ["N", 0.3333, 0.5, 0.3618], ["N", 0.5, 0.8333, 0.3618], ["N", 0.5, 0.3333, 0.3618], ["N", 0.6667, 0.6667, 0.3618], ["N", 0.8333, 1.0, 0.3618], ["N", 0.6667, 0.1667, 0.3618], ["N", 0.8333, 0.5, 0.3618], ["N", 0.0, 0.8333, 0.3618], ["N", 1.0, 0.3333, 0.3618], ["H", 0.3333, 1.0, 0.3401], ["H", 0.1667, 0.1667, 0.3401], ["H", 0.3333, 0.5, 0.3401], ["H", 0.5, 0.8333, 0.3401], ["H", 0.6667, 0.6667, 0.3401], ["H", 0.6667, 0.1667, 0.3401], ["H", 0.8333, 0.5, 0.3401], ["H", 0.0, 0.8333, 0.3401], ["H", 1.0, 0.3333, 0.3401], ["Ga", 0.0023, 0.5006, 0.0019], ["Ga", 0.1587, 0.8271, 0.9997], ["Ga", 0.0048, 0.003, 0.9975], ["Ga", 0.1666, 0.3329, 0.9998], ["Ga", 0.3269, 0.6656, 0.0038], ["Ga", 0.3376, 0.1682, 0.9988], ["Ga", 0.4894, 0.4956, 0.0033], ["Ga", 0.6665, 0.8293, 0.0011], ["Ga", 0.5033, 0.0015, 0.9997], ["Ga", 0.6715, 0.3409, 0.9974], ["Ga", 0.829, 0.6698, 0.0014], ["Ga", 0.8286, 0.1637, 0.9998], ["N", 0.1631, 0.6677, 0.016], ["N", 0.3323, 0.9961, 0.0122], ["N", 0.1706, 0.1686, 0.0131], ["N", 0.3265, 0.4996, 0.0159], ["N", 0.5003, 0.8326, 0.0136], ["N", 0.5028, 0.3341, 0.0136], ["N", 0.6598, 0.6615, 0.015], ["N", 0.834, 0.9986, 0.0128], ["N", 0.6662, 0.1716, 0.0131], ["N", 0.8362, 0.5048, 0.0133], ["N", 0.9968, 0.8352, 0.0137], ["N", 0.9969, 0.329, 0.013], ["Ga", 0.1658, 0.6674, 0.0563], ["Ga", 0.3331, 0.9994, 0.0542], ["Ga", 0.1673, 0.1667, 0.0544], ["Ga", 0.3319, 0.4994, 0.0563], ["Ga", 0.5006, 0.8338, 0.0552], ["Ga", 0.5007, 0.3325, 0.0548], ["Ga", 0.666, 0.6661, 0.0559], ["Ga", 0.8346, 0.0001, 0.0545], ["Ga", 0.6667, 0.1681, 0.0546], ["Ga", 0.8331, 0.5003, 0.0548], ["Ga", 0.9999, 0.8343, 0.0548], ["Ga", 0.9998, 0.3323, 0.0548], ["N", 0.0, 0.5, 0.0688], ["N", 0.1667, 0.8333, 0.0688], ["N", 0.0, 0.0, 0.0688], ["N", 0.1667, 0.3333, 0.0688], ["N", 0.3333, 0.6667, 0.0688], ["N", 0.3333, 0.1667, 0.0688], ["N", 0.5, 0.5, 0.0688], ["N", 0.6667, 0.8333, 0.0688], ["N", 0.5, 0.0, 0.0688], ["N", 0.6667, 0.3333, 0.0688], ["N", 0.8333, 0.6667, 0.0688], ["N", 0.8333, 0.1667, 0.0688], ["Ga", 0.0, 0.5, 0.1104], ["Ga", 0.1667, 0.8333, 0.1104], ["Ga", 0.0, 0.0, 0.1104], ["Ga", 0.1667, 0.3333, 0.1104], ["Ga", 0.3333, 0.6667, 0.1104], ["Ga", 0.3333, 0.1667, 0.1104], ["Ga", 0.5, 0.5, 0.1104], ["Ga", 0.6667, 0.8333, 0.1104], ["Ga", 0.5, 0.0, 0.1104], ["Ga", 0.6667, 0.3333, 0.1104], ["Ga", 0.8333, 0.6667, 0.1104], ["Ga", 0.8333, 0.1667, 0.1104], ["N", 0.1667, 0.6667, 0.124], ["N", 0.3333, 1.0, 0.124], ["N", 0.1667, 0.1667, 0.124], ["N", 0.3333, 0.5, 0.124], ["N", 0.5, 0.8333, 0.124], ["N", 0.5, 0.3333, 0.124], ["N", 0.6667, 0.6667, 0.124], ["N", 0.8333, 1.0, 0.124], ["N", 0.6667, 0.1667, 0.124], ["N", 0.8333, 0.5, 0.124], ["N", 0.0, 0.8333, 0.124], ["N", 1.0, 0.3333, 0.124], ["Ga", 0.1667, 0.6667, 0.1655], ["Ga", 0.3333, 1.0, 0.1655], ["Ga", 0.1667, 0.1667, 0.1655], ["Ga", 0.3333, 0.5, 0.1655], ["Ga", 0.5, 0.8333, 0.1655], ["Ga", 0.5, 0.3333, 0.1655], ["Ga", 0.6667, 0.6667, 0.1655], ["Ga", 0.8333, 1.0, 0.1655], ["Ga", 0.6667, 0.1667, 0.1655], ["Ga", 0.8333, 0.5, 0.1655], ["Ga", 0.0, 0.8333, 0.1655], ["Ga", 1.0, 0.3333, 0.1655], ["N", 0.0, 0.5, 0.1791], ["N", 0.1667, 0.8333, 0.1791], ["N", 0.0, 0.0, 0.1791], ["N", 0.1667, 0.3333, 0.1791], ["N", 0.3333, 0.6667, 0.1791], ["N", 0.3333, 0.1667, 0.1791], ["N", 0.5, 0.5, 0.1791], ["N", 0.6667, 0.8333, 0.1791], ["N", 0.5, 0.0, 0.1791], ["N", 0.6667, 0.3333, 0.1791], ["N", 0.8333, 0.6667, 0.1791], ["N", 0.8333, 0.1667, 0.1791], ["Ga", 0.0, 0.5, 0.2207], ["Ga", 0.1667, 0.8333, 0.2207], ["Ga", 0.0, 0.0, 0.2207], ["Ga", 0.1667, 0.3333, 0.2207], ["Ga", 0.3333, 0.6667, 0.2207], ["Ga", 0.3333, 0.1667, 0.2207], ["Ga", 0.5, 0.5, 0.2207], ["Ga", 0.6667, 0.8333, 0.2207], ["Ga", 0.5, 0.0, 0.2207], ["Ga", 0.6667, 0.3333, 0.2207], ["Ga", 0.8333, 0.6667, 0.2207], ["Ga", 0.8333, 0.1667, 0.2207], ["N", 0.1667, 0.6667, 0.2343], ["N", 0.3333, 1.0, 0.2343], ["N", 0.1667, 0.1667, 0.2343], ["N", 0.3333, 0.5, 0.2343], ["N", 0.5, 0.8333, 0.2343], ["N", 0.5, 0.3333, 0.2343], ["N", 0.6667, 0.6667, 0.2343], ["N", 0.8333, 1.0, 0.2343], ["N", 0.6667, 0.1667, 0.2343], ["N", 0.8333, 0.5, 0.2343], ["N", 0.0, 0.8333, 0.2343], ["N", 1.0, 0.3333, 0.2343], ["H", 0.3333, 1.0, 0.256], ["H", 0.1667, 0.1667, 0.256], ["H", 0.3333, 0.5, 0.256], ["H", 0.5, 0.8333, 0.256], ["H", 0.6667, 0.6667, 0.256], ["H", 0.6667, 0.1667, 0.256], ["H", 0.8333, 0.5, 0.256], ["H", 0.0, 0.8333, 0.256], ["H", 1.0, 0.3333, 0.256], ["O", 0.6068, 0.8166, 0.6342], ["La", 0.4409, 0.0597, 0.7835], ["O", 0.3424, 0.5287, 0.8584], ["B", 0.4612, 0.3427, 0.6464], ["O", 0.4945, 0.807, 0.8794], ["O", 0.1767, 0.4101, 0.8041], ["La", 0.7521, 0.4863, 0.6675], ["B", 0.6719, 0.0473, 0.9483], ["O", 0.3314, 0.0536, 0.7381], ["B", 0.6982, 0.0288, 0.7531], ["La", 0.0731, 0.6185, 0.7237], ["O", 0.6599, 0.7935, 0.9619], ["B", 0.6974, 0.7026, 0.9491], ["B", 0.0627, 0.8355, 0.8129], ["O", 0.6948, 0.3806, 0.9591], ["O", 0.1346, 0.185, 0.7747], ["O", 0.8002, 0.1344, 0.9608], ["B", 0.1644, 0.6002, 0.9508], ["La", 0.2781, 0.643, 0.8207], ["La", 0.7656, 0.5732, 0.7743], ["O", 0.0741, 0.3884, 0.7251], ["O", 0.4332, 0.6577, 0.7689], ["O", 0.8423, 0.0019, 0.8129], ["B", 0.1153, 0.7282, 0.7797], ["O", 0.8616, 0.2519, 0.8238], ["B", 0.806, 0.2769, 0.8904], ["O", 0.6747, 0.9962, 0.9221], ["O", 0.6412, 0.7984, 0.8271], ["O", 0.6037, 0.8822, 0.7522], ["La", 0.9176, 0.0525, 0.9217], ["O", 0.7031, 0.3028, 0.6323], ["La", 0.351, 0.4029, 0.7758], ["O", 0.3393, 0.4912, 0.9226], ["B", 0.4914, 0.7989, 0.7712], ["O", 0.127, 0.6126, 0.7769], ["O", 0.6928, 0.6299, 0.6904], ["O", 0.4984, 0.3334, 0.6733], ["O", 0.3105, 0.4267, 0.7223], ["O", 0.4447, 0.8576, 0.7899], ["O", 0.8459, 0.7219, 0.635], ["O", 0.8115, 0.8861, 0.6631], ["O", 0.149, 0.3113, 0.6851], ["O", 0.2394, 0.168, 0.8564], ["O", 0.0307, 0.0184, 0.9593], ["O", 0.1804, 0.8194, 0.803], ["La", 0.0804, 0.1745, 0.8223], ["La", 0.383, 0.8359, 0.6704], ["B", 0.8147, 0.6932, 0.7066], ["O", 0.6631, 0.1187, 0.7647], ["La", 0.4493, 0.1466, 0.8597], ["O", 0.034, 0.519, 0.9631], ["La", 0.9245, 0.6079, 0.9298], ["O", 0.2674, 0.6032, 0.6341], ["B", 0.1801, 0.3825, 0.7108], ["O", 0.0516, 0.0561, 0.7108], ["O", 0.3402, 0.0089, 0.6889], ["O", 0.5414, 0.9921, 0.9612], ["O", 0.8702, 0.4175, 0.8983], ["O", 0.8139, 0.8748, 0.8812], ["O", 0.4389, 0.2594, 0.8106], ["O", 0.9883, 0.8556, 0.9082], ["B", 0.4159, 0.8751, 0.8765], ["La", 0.2154, 0.9836, 0.932], ["O", 0.578, 0.3962, 0.8514], ["O", 0.1311, 0.206, 0.8967], ["La", 0.4681, 0.7695, 0.9281], ["O", 0.7668, 0.3827, 0.8048], ["O", 0.3148, 0.835, 0.7211], ["O", 0.2917, 0.6564, 0.9649], ["O", 0.8202, 0.1651, 0.6359], ["B", 0.8772, 0.7994, 0.8889], ["O", 0.8891, 0.2163, 0.8874], ["La", 0.942, 0.3357, 0.7712], ["O", 0.0807, 0.9633, 0.8101], ["La", 0.2815, 0.1895, 0.6993], ["O", 0.8283, 0.6614, 0.8811], ["O", 0.6694, 0.2082, 0.8818], ["O", 0.1651, 0.627, 0.6754], ["La", 0.9837, 0.9616, 0.7584], ["O", 0.4145, 0.919, 0.8493], ["O", 0.5581, 0.5099, 0.8111], ["B", 0.2362, 0.1951, 0.8844], ["O", 0.8297, 0.0779, 0.7417], ["O", 0.3392, 0.8868, 0.6238], ["O", 0.5623, 0.4883, 0.7494], ["O", 0.7958, 0.6768, 0.9622], ["O", 0.3663, 0.9123, 0.8995], ["La", 0.878, 0.5205, 0.8494], ["O", 0.9467, 0.7122, 0.82], ["B", 0.1463, 0.5795, 0.6483], ["La", 0.701, 0.0169, 0.852], ["La", 0.5524, 0.657, 0.7246], ["O", 0.3464, 0.2013, 0.9009], ["O", 0.4391, 0.4737, 0.965], ["O", 0.9207, 0.6721, 0.6975], ["La", 0.5228, 0.368, 0.9325], ["O", 0.0417, 0.7619, 0.761], ["O", 0.0982, 0.5653, 0.8538], ["O", 0.3461, 0.2315, 0.6336], ["B", 0.7745, 0.2492, 0.6483], ["O", 0.5986, 0.844, 0.6839], ["O", 0.8087, 0.752, 0.7315], ["O", 0.3674, 0.1731, 0.9603], ["O", 0.0169, 0.5244, 0.6353], ["O", 0.1286, 0.8001, 0.9613], ["O", 0.1656, 0.6212, 0.9223], ["B", 0.3152, 0.4427, 0.9497], ["O", 0.5468, 0.4692, 0.6326], ["O", 0.0083, 0.9729, 0.6342], ["O", 0.7754, 0.7945, 0.7862], ["O", 0.641, 0.6438, 0.9238], ["O", 0.7969, 0.2833, 0.6759], ["O", 0.6149, 0.1475, 0.8228], ["B", 0.5268, 0.3868, 0.8238], ["La", 0.1479, 0.4441, 0.8885], ["B", 0.6693, 0.8422, 0.6605], ["O", 0.872, 0.4622, 0.747], ["B", 0.3286, 0.9647, 0.7171], ["O", 0.1861, 0.3594, 0.961], ["La", 0.9163, 0.1382, 0.6934], ["B", 0.8914, 0.8577, 0.6441], ["La", 0.5769, 0.6267, 0.8613], ["B", 0.7447, 0.2588, 0.8167], ["B", 0.7539, 0.8595, 0.8082]]}, "definitions": "The barrier for holes is the channel's valence edge less the insulator's, and that for electrons is the insulator's conduction edge less the channel's. By our own rule, the glass's valence edge passes over one filled level for every 20 anions, which in oxides usually puts it 0.2 to 0.7 eV under the highest, and with nitrogen can put it further. Its conduction edge passes over up to as many empty levels that are spread over fewer than ten atoms.", "run_times": ["r²SCAN and HSE06 on the channel's crystal (4 atoms): 11 s on 16 vCPUs (Intel Xeon).", "melt, quench and vibrations of the glass with PET-MAD, 6 runs (105 atoms): 2,543 to 3,599 s each on 4 vCPUs (AMD EPYC).", "r²SCAN relaxation of the glass in the DFT code, 6 runs (105 atoms): 509 to 1,582 s each on 16 vCPUs (AMD EPYC, Intel Xeon).", "levels of the glass in the DFT code, once with HSE06 and twice with dielectric-dependent PBE0, 6 runs (105 atoms): 310 to 677 s each on 16 vCPUs (AMD EPYC, Intel Xeon).", "melt and quench of the insulator on the channel with PET-MAD, 10 runs (292 atoms): 1,561 to 2,858 s each on 16 vCPUs (AMD EPYC).", "r²SCAN relaxation of the stack in the DFT code, 10 runs (382 atoms): 406 to 1,367 s each on 16 vCPUs (AMD EPYC, Intel Xeon)."]}